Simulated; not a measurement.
{"formula": "La3YMn4Si4", "space_group": "P4mm", "property": "magnetic moments under pressure", "method": {"name": "r²SCAN, from cells of slightly less and more volume with the shape and atoms relaxed, at 0 K", "program": "dft", "known_error": "In our tests of r²SCAN on three strongly magnetic metals, the net moment's fall with pressure was within 12% of the measured one in two of them, but three times too small in YFe₂, and in 29 crystals whose d ln m/d ln V was 1 or more, another meta-GGA found no magnetic order in half, and typically differed by a factor of two in the rest."}, "notes": ["r²SCAN can give V, Cr or Mn moments that are too large, or that the real metal lacks, and may then make it far too soft. In one test, on ten metals in which a third or more of the atoms were of those elements and had at least 1 μB, three bulk moduli were 24 to 43% below the measured ones, and the rest within 18%.", "The remaining notes are on the crystal's structure and ground state.", "r²SCAN can give a metal moments that are too large, or that the real one lacks, and can choose the wrong order.", "r²SCAN's large moments on Mn made several metals' volumes over 5% too large in our tests."], "structure": {"cell": {"a": 4.152, "c": 14.966}, "sites": [["La", "1a", 0, 0, 0], ["La", "1a", 0, 0, 0.4902], ["La", "1b", 0.5, 0.5, 0.6641], ["Y", "1b", 0.5, 0.5, 0.1613], ["Mn", "2c", 0.5, 0, 0.3203], ["Mn", "2c", 0.5, 0, 0.8331], ["Si", "1a", 0, 0, 0.2187], ["Si", "1a", 0, 0, 0.7348], ["Si", "1b", 0.5, 0.5, 0.419], ["Si", "1b", 0.5, 0.5, 0.9324]], "relaxed_in": "r²SCAN", "starting_structure": "a calculated one from the Materials Project"}, "values": {"log_moment_slope_with_log_volume": 0.48, "hydrostatic_bulk_modulus_GPa": 63.9}, "ground_state": {"method": "r²SCAN", "program": "dft", "energy_above_hull_meV_per_atom": 10, "magnetic_order": "antiferromagnetic"}, "notes_on_the_results": {"notes": ["With 2% less and more volume (steps of 0.02 in ln V), and the shape and atoms relaxed, in the same magnetic order, the pressure changes by +1.34 and −1.21 GPa, which is a bulk modulus of 63.9 GPa. Each 1% of volume changes a by 0.23% and c by 0.53%.", "The integral of the spin density's size, which is 1.53 μB per atom, changes by −1.01% when squeezed and by +0.90% when stretched, so d ln m/d ln V is 0.48."]}, "run_times": {"this_property": ["r²SCAN relaxation in a fixed cell, 7 runs (24 atoms, 196 k-points, spin-polarised): from 1.7 min (2 steps) to 3.0 min (4 steps) on 16 vCPUs (AMD EPYC), summing to 16 min."]}}